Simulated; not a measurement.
{"formula": "ZnTiN2", "space_group": "Pna2_1", "property": "surface energy and band edges", "of": {"face": "(0 1 0)", "termination": "ZnTiN2, with ZnTiN2 at 1.63 Å beneath it as cut", "pattern": "1 of 2 that end so"}, "method": {"name": "r²SCAN on a slab, with HSE06 for the band edges that are marked so", "program": "dft", "known_error": "In our tests on ten faces, ionisation energies were on average 0.4 eV off in HSE06 and 0.8 in r²SCAN, and up to 1.1 and 1.7 too low (MgO), and seven faces' affinities 0.3 and 0.4 eV off on average, and up to 0.9 and 1.2; the surface energy is untested."}, "notes": ["The band edges are the crystal's own, and leave out the face's states in the gap.", "The cut breaks 6.8 Ti–N (1.92 Å) and 6.8 Zn–N (2.04 Å) bonds per nm², for the two new faces together.", "The slab is bare and stoichiometric. A learned potential (PET-OMat) chose its cut and starting positions, from which r²SCAN relaxed it, with its middle held. A reconstruction may have been missed.", "The remaining notes are on the crystal's structure and ground state.", "The gap in r²SCAN is typically 20 to 30% too narrow, by our tests."], "caution": "The crystal's structure or ground state is in some doubt; see the notes after the results.", "values": {"surface_energy_J_per_m2": 1.79, "ionisation_energy_eV": 4.83, "electron_affinity_eV": 2.14, "ionisation_energy_hse06_eV": 5.31, "electron_affinity_hse06_eV": 1.76, "gap_at_face_eV": 2.3, "empty_surface_states_below_conduction_bottom_eV": 0.39, "tensile_surface_stress_averaged_over_directions_N_per_m": 0.4, "outer_atoms_move_out_from_slab_middle_A": {"N": -0.03, "Ti": 0.01, "Zn": -0.31}}, "structure": {"cell": {"a": 5.653, "b": 6.525, "c": 5.189}, "sites": [["Zn", "4a", 0.0867, 0.124, 0], ["Ti", "4a", 0.0835, 0.6258, 0.0008], ["N", "4a", 0.0709, 0.6147, 0.6301], ["N", "4a", 0.0896, 0.1349, 0.6058]], "relaxed_in": "r²SCAN", "starting_structure": "a calculated one from the Materials Project", "slab": {"atoms": 48, "thickness_A": 19.6, "surface_cell": {"a": 5.19, "b": 5.65, "gamma": 90.0}}}, "ground_state": {"method": "r²SCAN", "program": "dft", "energy_above_hull_meV_per_atom": 0, "magnetic_order": "none"}, "notes_on_the_results": {"notes": ["Another cut of this face gives 1.8 J/m².", "The remaining notes are on the crystal's structure and ground state.", "Only estimates put some other structures of this formula higher, so one may still be lower. They rest partly on a stored DFT result in the DFT code's r²SCAN, and partly on a structure that a learned potential relaxed, and DFT didn't."]}, "run_times": {"this_property": ["The learned potential PET-OMat, first guess at the structure, which DFT may not use (16 atoms): 8 s on 4 vCPUs (AMD EPYC).", "The learned potential PET-OMat, screening and relaxations of candidate slabs, 3 runs (at most 128 atoms): from 35 s (1 face) to 6.4 min (13 faces) on 16 vCPUs (Intel Xeon), summing to 9.1 min.", "r²SCAN relaxation in a fixed cell, 2 runs (32 atoms, 12 k-points, cell with vacuum): 43 s (5 steps) and 64 s (6 steps) on 4 vCPUs (Intel Xeon 6975P-C).", "r²SCAN single point, 5 runs: from 8 s (16 atoms, 80 k-points) to 2.0 min (16 atoms, 1,232 k-points) on 4 vCPUs, summing to 4.4 min.", "r²SCAN relaxation in a fixed cell, 6 runs (cell with vacuum): from 11 s (32 atoms, 12 k-points, 5 steps) to 28 s (80 atoms, 8 k-points, 6 steps) on 16 vCPUs (AMD EPYC), summing to 1.7 min.", "r²SCAN single point, 7 runs (cell with vacuum): from 9 s (48 atoms, 12 k-points) to 7.2 min (80 atoms, 77 k-points) on 16 vCPUs, summing to 9.0 min.", "r²SCAN single point, 6 runs: from 11 s (16 atoms, 72 k-points) to 26 s (48 atoms, 6 k-points, cell with vacuum) on 4 vCPUs (AMD EPYC), summing to 1.8 min.", "r²SCAN single point with band energies, 4 runs (cell with vacuum): from 30 s (48 atoms, 16 k-points, bands at 38 k-points) to 2.8 min (80 atoms, 12 k-points, bands at 22 k-points) on 16 vCPUs, summing to 4.4 min.", "r²SCAN single point with band energies, 2 runs (16 atoms, bands at 1 k-point): 7 s (32 k-points) and 9 s (54 k-points) on 4 vCPUs (AMD EPYC).", "HSE06 single point with band energies (16 atoms, 54 k-points, bands at 6 k-points): 43 s on 16 vCPUs (AMD EPYC).", "HSE06 single point, 4 runs (cell with vacuum): from 26 s (32 atoms, 6 k-points) to 69 s (48 atoms, 6 k-points) on 16 vCPUs, summing to 3.2 min.", "Together these used 8.1 vCPU-hours.", "These runs were for 5 cuts of its faces together."]}}